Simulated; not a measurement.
{"formula": "GaGeTe", "space_group": "R-3m", "property": "point defect", "of": {"defect": "interstitial H"}, "method": {"name": "HSE06 supercell at one k-point, with the atoms held where r²SCAN+rVV10 left them after a search in PBEsol, and corrected for its size", "program": "VASP 6.6.1, with our DFT code for the band gap and the permittivities, and pydefect 0.10.1 for the correction", "known_error": "Hydrogen's levels were 0.09 eV from measured ones on average in eight semiconductors."}, "notes": ["Only its likeliest places were calculated, so a lower one may have been missed. Only the nearest neighbours are listed, so longer bonds may be left out.", "The remaining notes are on the crystal's structure and ground state.", "Without spin–orbit coupling, a narrow gap in r²SCAN+rVV10 of a compound of Sb, Te, Hg or Tl can be too wide as well as too narrow."], "caution": "Some of these results are doubtful; see the notes after them.", "structure": {"cell": {"a": 4.05, "c": 35.078}, "sites": [["Ga", "6c", 0, 0, 0.2472], ["Ge", "6c", 0, 0, 0.178], ["Te", "6c", 0, 0, 0.3835]], "relaxed_in": "r²SCAN+rVV10", "starting_structure": "a calculated one from the Materials Project"}, "values": {"host_band_gap_eV": 0.9, "stable_charges": [1, -1], "transition_levels": [{"charges": "+1/-1", "above_valence_band_eV": 0.28, "below_conduction_band_eV": 0.61}]}, "ground_state": {"method": "r²SCAN+rVV10", "program": "our DFT code", "energy_above_hull_meV_per_atom": 0, "magnetic_order": "none"}, "notes_on_the_results": {"notes": ["Charges from +1 to −1 were calculated, in a supercell of 48 atoms whose images lie 10.7 Å apart. There, at one mean-value k-point, away from Γ, VASP relaxed 14 defect structures with PBEsol, and then, with r²SCAN+rVV10, the best at each charge that the defect held. A relaxation stops, often at its first step in the second functional, once it is predicted to gain under 4 meV more in the first or 8 meV in the second, and that gain is counted. One that runs out of steps may have up to 50 meV left. The size correction (after Kumagai and Oba) uses a static permittivity of 8.3 to 12.7 by axis, from our DFT code's perturbation theory with r²SCAN. That functional gives this crystal a direct gap of only 0.55 eV, so the permittivity is a rough one, from a coarse k-mesh that avoids the points of high symmetry.", "VASP then ran HSE06 on three of the defect's structures and on the perfect cell, with the atoms held. Those are the states that were stable in r²SCAN or might become so, and the hybrid hasn't tested any other charge. The valence-band top is the perfect cell's highest level, moved by r²SCAN's step from its k-point to the true top, and the gap of 0.9 eV is HSE06's by our DFT code. These values leave out spin–orbit coupling, which narrows the ground state's gap by 0.07 eV.", "As the Fermi level rises through the gap, the defect's charge goes from +1 to −1. (+1/−1) lies 0.28 eV above the valence-band top and 0.61 eV below the conduction-band bottom. It takes more than one electron at once (negative U), and there the charge 0 lies 0.26 eV higher by a hydrogen-like estimate.", "Counting from the valence-band top, the study from r²SCAN+rVV10's energies, in the same gap, has (+1/−1) at 0.17 eV.", "At a charge of +1, it has 1 Ge at 1.65 Å and 1 Ga at 1.70 Å. At a charge of −1, it has 1 Ga at 1.70 Å."]}, "run_times": {"this_property": ["Our DFT code, r²SCAN single point, 2 runs (6 atoms): 6 s (64 k-points) and 7 s (338 k-points) on 4 vCPUs (AMD EPYC).", "Our DFT code, r²SCAN single point with band energies, 3 runs (6 atoms): from 7 s (98 k-points, bands at 4 k-points) to 13 s (169 k-points, bands at 88 k-points) on 4 vCPUs (AMD EPYC), summing to 29 s.", "Our DFT code, HSE06 single point with band energies (6 atoms, 100 k-points, bands at 2 k-points): 15 min on 16 vCPUs (AMD EPYC).", "Our DFT code, r²SCAN DFPT permittivity and Born charges with their ground state (6 atoms, 64 k-points): 5.6 min on 4 vCPUs (AMD EPYC).", "Our DFT code, r²SCAN DFPT Γ-point phonons with their ground state (6 atoms, 64 k-points): 9.0 min on 4 vCPUs (AMD EPYC).", "pydefect, finite-size charge corrections, 16 runs: 2 to 3 s each on 4 vCPUs, summing to 33 s.", "Its runs, timed or not, include those on the perfect crystal, and the semilocal search for the defect's structures."]}}